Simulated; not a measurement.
{"formula": "Zr3Ni2Zn3", "space_group": "P-62m", "property": "orbital make-up of the electronic states", "method": {"name": "r²SCAN, with Löwdin's projections of the states", "program": "our DFT code", "known_error": "In our tests on 61 crystals, our DFT code and VASP agreed within 0.05 eV on a centre and 1 point on a share nine times in ten, but another choice of orbitals often changes a share by 10 to 60% of itself, and typically moves a centre by 0.1 eV, or by 0.3 for an early metal's d and 0.7 for a metal's p."}, "notes": ["Our DFT code projects the states on free atoms' orbitals, made orthogonal by Löwdin's method, and our own script averages over energy, so counts and shares are approximate.", "A shell's centre is the mean energy of the middle 80% of its filled states, over all its element's atoms, and its marks are the means around their 10% and 90% points. Its count includes its share of the bonds, so a formally empty shell has one too.", "In our tests against measurement (in arXiv:1505.05245 and arXiv:2007.11150), r²SCAN put the d states of Zn and Cd 1.6 to 3.2 eV too high.", "Energies are from the Fermi level, and states are counted down to −12 eV, or −17 for Zr 4d and Zn 3d. A shell may have gaps between its marks, so its centre is a mean and needn't be a level. Weight in a distant band can pull a mark far out, and the centre too.", "Densities of states are of both spins, and are converged to about 5%, except beside narrow peaks and in dips. Those at the Fermi level are averaged over about 0.1 eV, so beside a steep edge they take in its tail.", "The rest of the states lies in shells that aren't named, such as most elements' outer s, or in no orbital, as between the atoms. Most metals' empty p shells aren't projected on, so their neighbours' counts and shares take in part of that weight."], "structure": {"cell": {"a": 6.741, "c": 3.395}, "sites": [["Zr", "3f", 0.4144, 0, 0], ["Ni", "2d", "1/3", "2/3", 0.5], ["Zn", "3g", 0.7675, 0, 0.5]], "relaxed_in": "r²SCAN", "starting_structure": "a guess, made by putting other elements into a known structure and scaling its cell"}, "values": {"filled_shells": {"Zr 4d": {"electrons_per_atom": 3.4, "centre_eV": -2.22, "lower_mark_eV": -5.0, "upper_mark_eV": -0.3}, "Ni 3d": {"electrons_per_atom": 8.8, "centre_eV": -2.55, "lower_mark_eV": -3.4, "upper_mark_eV": -1.5}, "Zn 3d": {"electrons_per_atom": 9.9, "centre_eV": -7.25, "lower_mark_eV": -7.5, "upper_mark_eV": -7.0}}, "states_at_the_fermi_level_per_eV_per_atom": 0.84, "mean_states_per_eV_per_atom_in_ranges_from_the_fermi_level": {"−1.5 to 0 eV": 0.67, "−0.3 to 0 eV": 0.79, "0 to 0.3 eV": 0.74, "0 to 1.5 eV": 0.67}, "shares_at_the_fermi_level_percent": {"Zr 4d": 54, "Ni 3d": 13, "Zn 3d": 1, "the rest": 33}, "states_at_the_fermi_level_per_eV_per_atom_of_its_element": {"Zr 4d": 1.21, "Ni 3d": 0.43, "Zn 3d": 0.017}}, "ground_state": {"method": "r²SCAN", "program": "our DFT code", "energy_above_hull_meV_per_atom": 57, "magnetic_order": "none"}, "notes_on_the_results": {"notes": ["Within 1.5 eV of the Fermi level the density of states, per eV and atom and averaged over about 0.1 eV, is highest (1.07) at +0.60 eV. It stays above half of that from −0.58 to +0.88 eV. Within 1.5 eV of the Fermi level it is lowest (0.39) at +1.00 eV."]}, "run_times": {"this_property": ["Our DFT code, r²SCAN single point with density of states (8 atoms, 396 k-points, 2,299-point k-mesh for the density of states): 73 s on 4 vCPUs (AMD EPYC)."]}}